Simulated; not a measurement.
{"formula": "ThNi2H2", "space_group": "P6/mmm", "property": "optical response and colour of a metal", "method": {"name": "r²SCAN", "program": "dft", "known_error": "In our tests on 21 metals, its reflectance near 633 nm missed the measured one by 4 percentage points in the median, but by 19 to 28 in copper, TiN and AuAl₂, and in an earlier test by 38 in VN."}, "notes": ["The spectrum is that of independent particles, without local fields or spin–orbit coupling. The free electrons' damping isn't calculated, but taken as 0.1 eV. The transitions between bands are smeared by 0.1 eV, and their lifetimes, which would smooth peaks and dips, are left out.", "A reflectance is a flat surface's at normal incidence, and the colour is that of its mirror reflection in daylight. They and ε are means over polarisations. The film is free-standing and has that mean ε, and the sunlight is AM1.5G. The sphere is far smaller than the wavelength, and a value for a range is a mean over photon energy.", "The lowest plasmon is taken as the first energy at which ε₁ rises through zero with an ε₂ under 2, or under 5 if that zero is sharp. The strongest peak of energy loss can lie far higher. Over 8 eV ε₁ often grazes zero, so the plasmon can be many eV wide, and another zero could have counted. Its energy hasn't been tested against measurement."], "structure": {"cell": {"a": 4.325, "c": 3.486}, "sites": [["Th", "1a", 0, 0, 0], ["Ni", "2d", "1/3", "2/3", 0.5], ["H", "2c", "1/3", "2/3", 0]], "relaxed_in": "r²SCAN", "starting_structure": "a calculated one from the Materials Project"}, "values": {"unscreened_plasma_energy_of_free_electrons_eV": 5.31, "least_unscreened_plasma_energy_over_polarisations_eV": 4.72, "polarisation_of_plasmon_and_onset": "along c", "lowest_plasmon_eV": 12.49, "interband_onset_eV": null, "reflectance_percent": {"450 nm": 53, "550 nm": 61, "633 nm": 63, "650 nm": 64}, "permittivity_at_633_nm": {"ε1": -8.6, "ε2": 17}, "interband_ε2": {"0.5 eV": 49, "0.75 eV": 56, "1 eV": 40, "1.25 eV": 33, "1.5 eV": 28, "2 eV": 16, "3 eV": 7.9, "5 eV": 8.2}, "plasmonic_quality_−ε1/ε2_at_633_nm": 0.52, "colour_CIELAB": {"L*": 82, "a*": 0, "b*": 8, "C*": 8}, "sunlight_absorbed_by_an_opaque_piece_percent": 36, "daylight_through_a_10_nm_film_percent": 29, "width_of_hyperbolic_range_eV": 0.0, "absorption_of_a_small_sphere_in_water_um2_per_um3": {"400 to 700 nm": 22, "700 to 1350 nm": 4.3}, "mean_interband_ε2_from_800_to_2500_nm": 41}, "ground_state": {"method": "r²SCAN", "program": "dft", "energy_above_hull_meV_per_atom": 78, "magnetic_order": "none"}, "notes_on_the_results": {"notes": ["The free electrons' plasma energy is 5.31 eV (4.7 across c and 6.3 along c). The plasmon is given for light polarised along c, where the crystal conducts best. That polarisation's ε₁ first rises through zero at 3.22 eV, but with an ε₂ of 6.5 that is too damped to count as a plasmon. The lowest zero that is sharp, or has little loss, is the plasmon at 12.49 eV.", "Up to 8 eV, the mean ε₂ of the transitions between bands has a local peak of 11 at 3.7 eV. For light polarised along c, the ε₂ of the transitions between bands is already over 1 at 0.3 eV, the lowest energy that is looked at, so no onset is given. A clear window, in which it stays under 1 just above the plasmon, is looked for only where the plasmon lies under 5 eV.", "At 633 nm, depending on the polarisation, it reflects 61% across c and 67% along c, a contrast of 7 points by the unrounded values.", "Between 0.5 and 5 eV, a small sphere of it in water absorbs with its most prominent peak at 3.10 eV, where its cross-section for each volume is 39 μm² per μm³ and ε is −2.9 + 5.9i for the polarisation that absorbs most. By 5 eV that cross-section has risen further, to 62. The sphere's plasmon needs ε₁ near −3.5 and a small ε₂.", "From 6.24 eV to 8 eV, the highest that is looked at, ε₁ is negative for one polarisation and positive for another, and that is the widest of several such stretches. But to count as hyperbolic it has to be larger in size than ε₂ in both, and no such range is 0.05 eV wide. Within that stretch it comes nearest at 7.76 eV, where ε is 1.7 + 3.6i across c and −2.7 + 3.1i along c."]}, "run_times": {"this_property": ["r²SCAN single point with independent-particle optics (5 atoms, 1,300 k-points, 42 empty bands): 10 min on 4 vCPUs (AMD EPYC)."]}}